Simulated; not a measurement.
{"formula": "CeRu4P12", "space_group": "Im-3", "property": "relaxed structure and ground state", "method": {"name": "vdW-DF2", "program": "VASP 6.6.1", "in_general": "The crystal is relaxed with density functional theory in VASP, a plane-wave PAW code, using vdW-DF2, a nonlocal van der Waals functional, with spin. DFT starts from a learned potential's guess (PET-MAD or PET-OMat) where that lies near the starting structure, and from the starting structure too where the guess goes far. A few collinear magnetic orders are tried wherever a moment survives, and the relaxation keeps the starting symmetry unless such an order lowers it. All this is at 0 K, for perfectly ordered crystals, without zero-point energy, spin–orbit coupling or a Hubbard U. VASP gives the energies, forces and stresses, and our own optimiser moves the atoms and the cell, with the stress corrected for the finite cutoff."}, "notes": ["Ce's 4f electrons are in the valence. Functionals often place such levels poorly, and we haven't tested vdW-DF2 on them."], "structure": {"cell": {"a": 8.334}, "sites": [["Ce", "2a", 0, 0, 0], ["Ru", "8c", 0.25, 0.25, 0.25], ["P", "24g", 0, 0.1416, 0.3553]], "relaxed_in": "vdW-DF2", "starting_structure": "a calculated one from the Materials Project", "before_relaxation": {"space_group": "Im-3", "cell": {"a": 8.055}, "sites": [["Ce", "2a", 0, 0, 0], ["Ru", "8c", 0.25, 0.25, 0.25], ["P", "24g", 0, 0.1433, 0.3565]]}}, "values": {"volume_Å3_per_atom": 17.02, "density_g_per_cm3": 5.26, "formation_energy_eV_per_atom": -0.52, "band_gap_eV": 0.17, "least_direct_gap_eV": 0.17, "magnetic_order": "none"}, "notes_on_the_results": {"notes": ["Relaxed CeRu₄P₁₂: space group Im-3, 17 atoms in the primitive cell, 17.02 Å³ per atom, 5.26 g/cm³", "Neighbours: Ce has 12 P at 3.19 Å. Ru has 6 P at 2.43 Å [RuP₆ octahedron, angles 83 to 97°]. P has 2 P at 2.36 and 2.41 Å, 2 Ru at 2.43 Å and 1 Ce at 3.19 Å. The shortest Ce–Ru distance is 3.61 Å.", "Formation energy: −0.520 eV per atom, from fcc Ce (space group Fm-3m), hcp Ru (space group P6_3/mmc) and black P (space group Cmce; measured enthalpies usually start from red P or else from white P, which lies higher).", "Magnetism: no moments survive from a start with parallel spins.", "Band gap (vdW-DF2): 0.17 eV, direct, at Γ."]}, "run_times": {"this_calculation": ["VASP, vdW-DF2 single point, 2 runs (17 atoms): 87 s (4×4×4 k-mesh) and 4.6 min (3×3×3 k-mesh, spin-polarised, light settings) on 32 vCPUs (Intel Xeon).", "The learned potential PET-OMat, finite-difference Hessian to precondition DFT's relaxation (17 atoms): 10 s on 4 vCPUs (AMD EPYC).", "VASP, vdW-DF2 relaxation (17 atoms, 32 k-points, 3 steps): 3.3 min on 32 vCPUs (Intel Xeon).", "VASP, vdW-DF2 single point with band energies (17 atoms, 4×4×4 k-mesh, bands at 37 k-points): 2.4 min on 32 vCPUs (Intel Xeon).", "Together these used 6.3 vCPU-hours."]}}